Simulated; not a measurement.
{"formula": "CdCN3H6I3", "space_group": "Cc", "property": "electric field gradients and quadrupole couplings", "method": {"name": "r²SCAN+rVV10", "program": "dft", "known_error": "In our tests on 74 crystals, 83 quadrupole couplings of various elements lay typically 10% from the measured ones, and within 25% four times in five, though small ones can be far off."}, "notes": ["The gradients are for atoms at rest. Vzz is the tensor's principal value of largest size. A coupling is the size of eQVzz/h, for the isotope's tabulated quadrupole moment Q (Stone, IAEA, INDC(NDS)-0833, 2021). A site's number counts its element's sites in the structure's order.", "Spin–orbit coupling is left out, which can move the gradients at and beside I. In our tests it moved some heavy elements' by next to nothing, and Bi's in Bi₂Se₃ by over half.", "Our tests had no ²H, and no ¹⁴N in a molecule. Where water or a CH₃, NH₃ or NH₄ group turns, a measured coupling is an average, and can be far smaller.", "The remaining notes are on the crystal's structure and ground state.", "The gap in r²SCAN+rVV10 is typically 20 to 30% too narrow, by our tests.", "With spin–orbit coupling a gap in r²SCAN+rVV10 is usually too narrow, so it needn't be nearer the real one than the gap without."], "structure": {"cell": {"a": 8.247, "b": 16.188, "c": 8.092, "beta": 106.2}, "sites": [["Cd", "4a", 0, 0.0463, 0], ["C", "4a", 0.0376, 0.3182, 0.5825], ["N", "4a", 0.0177, 0.355, 0.431], ["N", "4a", 0.0175, 0.3611, 0.7153], ["N", "4a", 0.082, 0.2391, 0.6022], ["H", "4a", 0.0162, 0.331, 0.8244], ["H", "4a", 0.0224, 0.3215, 0.327], ["H", "4a", 0.0939, 0.2109, 0.7161], ["H", "4a", 0.11, 0.2065, 0.5075], ["H", "4a", 0.4624, 0.0825, 0.1946], ["H", "4a", 0.4701, 0.0871, 0.9118], ["I", "4a", 0.0559, 0.2121, 0.0782], ["I", "4a", 0.2828, 0.0477, 0.5056], ["I", "4a", 0.295, 0.4504, 0.1498]], "relaxed_in": "r²SCAN+rVV10", "starting_structure": "a calculated one from the Materials Project"}, "values": {"sites": {"Cd": {"Vzz_1e21_V_per_m2": 5.18, "asymmetry": 0.77}, "C": {"Vzz_1e21_V_per_m2": 2.69, "asymmetry": 0.06}, "N1": {"Vzz_1e21_V_per_m2": -8.74, "asymmetry": 0.27, "isotope": "14N", "quadrupole_coupling_size_MHz": 4.32, "highest_NQR_line_MHz": 3.54}, "N2": {"Vzz_1e21_V_per_m2": -8.58, "asymmetry": 0.29, "isotope": "14N", "quadrupole_coupling_size_MHz": 4.24, "highest_NQR_line_MHz": 3.49}, "N3": {"Vzz_1e21_V_per_m2": -9.09, "asymmetry": 0.24, "isotope": "14N", "quadrupole_coupling_size_MHz": 4.49, "highest_NQR_line_MHz": 3.64}, "H1": {"Vzz_1e21_V_per_m2": 3.52, "asymmetry": 0.19, "isotope": "2H", "quadrupole_coupling_size_MHz": 0.243, "highest_NQR_line_MHz": 0.194}, "H2": {"Vzz_1e21_V_per_m2": 3.55, "asymmetry": 0.19, "isotope": "2H", "quadrupole_coupling_size_MHz": 0.245, "highest_NQR_line_MHz": 0.196}, "H3": {"Vzz_1e21_V_per_m2": 3.65, "asymmetry": 0.19, "isotope": "2H", "quadrupole_coupling_size_MHz": 0.252, "highest_NQR_line_MHz": 0.201}, "H4": {"Vzz_1e21_V_per_m2": 3.61, "asymmetry": 0.19, "isotope": "2H", "quadrupole_coupling_size_MHz": 0.25, "highest_NQR_line_MHz": 0.199}, "H5": {"Vzz_1e21_V_per_m2": 3.5, "asymmetry": 0.19, "isotope": "2H", "quadrupole_coupling_size_MHz": 0.242, "highest_NQR_line_MHz": 0.193}, "H6": {"Vzz_1e21_V_per_m2": 3.56, "asymmetry": 0.19, "isotope": "2H", "quadrupole_coupling_size_MHz": 0.246, "highest_NQR_line_MHz": 0.196}, "I1": {"Vzz_1e21_V_per_m2": 37.4, "asymmetry": 0.37, "Vzz_axis": "towards a neighbouring Cd", "isotope": "127I", "quadrupole_coupling_size_MHz": 622, "highest_NQR_line_MHz": 182}, "I2": {"Vzz_1e21_V_per_m2": 33.5, "asymmetry": 0.2, "Vzz_axis": "towards a neighbouring Cd", "isotope": "127I", "quadrupole_coupling_size_MHz": 557, "highest_NQR_line_MHz": 166}, "I3": {"Vzz_1e21_V_per_m2": -33.0, "asymmetry": 0.43, "Vzz_axis": "at 88° to its shortest bond (to Cd)", "isotope": "127I", "quadrupole_coupling_size_MHz": 549, "highest_NQR_line_MHz": 159}}}, "ground_state": {"method": "r²SCAN+rVV10", "program": "dft", "energy_above_hull_meV_per_atom": 14, "magnetic_order": "none"}, "notes_on_the_results": {"notes": ["By Löwdin's projections, I1's p orbital along the axis of Vzz holds 1.74 electrons, and the two across it 1.95 each on average; I2's p orbital along the axis of Vzz holds 1.76 electrons, and the two across it 1.93 each on average; I3's p orbital along the axis of Vzz holds 1.98 electrons, and the two across it 1.81 each on average. These counts move charge from anions to cations, so they compare only between sites with like neighbours, and to about 0.03 electron. In our tests such counts followed large changes of a gradient, but not always those of about 10%."]}, "run_times": {"this_property": ["r²SCAN+rVV10 single point with electric field gradients (28 atoms, 80 k-points): 24 s on 16 vCPUs (AMD EPYC).", "r²SCAN+rVV10 single point (28 atoms, 80 k-points): 38 s on 16 vCPUs (AMD EPYC).", "Together these used 17 vCPU-minutes."]}}